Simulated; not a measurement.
{"subject": "Segregation of B to the coincidence interface of Rh(111) with Si-terminated 3C-SiC(111)", "series": ["Guests at the coincidence interface of Rh(111) with Si-terminated 3C-SiC(111), in which the guest changes", "B at the interfaces of Rh (fcc), in which the other material or the faces that meet changes"], "method": "Plane-wave PAW r²SCAN, at a cutoff of 450 eV, with no spin–orbit coupling, zero-point energy or entropy. The periodic cell has 156 sites and one guest for every 0.75 nm² of the interface, 9.3 Å from its images. Its size is fixed, and its second interface, whose atoms are held, is 15.2 Å away across the Rh. The learned potential PET-MAD proposed forms at the interface from 49 starts. r²SCAN relaxed 7 of those forms, mostly the likeliest to be lowest. The perfect crystal, in a cell of 108 sites, was searched likewise. The starts had the guest both on sites and in holes, and an atom that it replaces goes to the perfect crystal. A guest beside a vacancy wasn't tried, and a large one may lie lower there. Nor was it tried on the sites of the SiC or inside that, where it may lie lower. Relaxations ran to 0.015 eV/Å, looser than the program's default, on 6 k-points with a Gaussian smearing of 0.25 eV. Each energy is a single point on 33 k-points, at a smearing of 0.15 eV, with a search for lower electronic states, extrapolated to no smearing. In those the program solves a few k-points and interpolates to the rest, which isn't its default, and the search's trials take a coarser mesh. The other cells' meshes are about as dense. The other methods are such single points on r²SCAN's lowest structures, scaled to their own volume of Rh: PBEsol (390 eV, lengths × 0.9943) and RPBE (390 eV, lengths × 1.0142). Neighbours are an element's atoms up to 1.25 times as far as its nearest. A segregation energy is a form's energy less that of the guest's lowest form in the perfect crystal, so a negative one means that the interface binds it. Whether the guest would dissolve or precipitate isn't tested.", "known_errors": "In our tests on 6 cases at interfaces, twice the area moved the lowest segregation energy by 0.04 eV on average (8% of the mean size, and at most 0.11 eV), and the change in the work of separation by 0.07 eV on average (8% of the mean size, and at most 0.18 eV). Harder searches on other potentials found a form over 0.05 eV lower, in the bulk or at the interface, in none of 20 random cases, and on the faces in 4 of 20. None of those tests had a compound wire or SiO2. ", "lab_check": "Too few measurements could be compared to pass or fail our segregation energies at interfaces. Against the only one, a loosely measured enthalpy at Al's interface with Al₂O₃, r²SCAN bound the guest too weakly, by 57% of the measured size.", "clean_interface": {"method": "r²SCAN", "surface_cells_of_wire_and_partner": [4, 3], "angle_between_their_shortest_lattice_vectors_deg": 30.0, "wire_strain_percent": 0, "partner_principal_strains_percent": [0.7, 0.7], "wire_thickness_A": 15.2, "partner_thickness_A": 10.2, "wire_atoms_in_a_full_layer": 12, "wire_atoms_added_at_the_interface": 0, "wires_outer_layers": [{"atoms": 12, "spacing_from_the_partners_first_layer_A": 2.18}], "pairs_across_the_interface": {"Rh-C": {"shortest_A": 2.6, "within_2.62_A": {"pairs_per_nm2": 4.0, "mean_A": 2.6}}, "Rh-Si": {"shortest_A": 2.37, "within_3.04_A": {"pairs_per_nm2": 24.0, "mean_A": 2.56}}}, "work_of_separation_J_m2": 4.39, "work_of_parting_one_layer_within_the_wire_J_m2": 3.78, "found_by": "learned potentials' searches over translations and the number of the wire's atoms, with the lowest forms relaxed in r²SCAN. The orientation and termination were chosen, and the interface was kept sharp."}, "in_the_perfect_crystal": [{"form": "interstitial", "r²SCAN": {"nearest_site_of_the_clean_cell_A": 1.9, "guest_to_neighbours_A": {"Rh": [2.03, 2.03, 2.03, 2.03, 2.03, 2.03]}, "guest_Voronoi_volume_A3": 8.3, "largest_move_of_the_host_A": 0.13, "guest_Bader_charge_e": 0.31}}, {"form": "in place of Rh", "r²SCAN": {"site_without_the_guest": {"neighbours": "12 Rh at a mean 2.69 Å", "Voronoi_volume_A3": 13.7}, "guest_off_that_site_A": 1.31, "guest_to_neighbours_A": {"Rh": [2.03, 2.03, 2.03, 2.03, 2.49]}, "guest_Voronoi_volume_A3": 12.1, "largest_move_of_the_host_A": 0.06, "guest_Bader_charge_e": 0.33, "above_the_lowest_eV": 1.23}}], "at_the_interface": [{"form": "interstitial, 2.1 Å from the plane", "such_places_per_nm2": 11.99, "r²SCAN": {"nearest_site_of_the_clean_cell_A": 1.87, "guest_to_neighbours_A": {"Rh": [2.01, 2.02, 2.03, 2.06, 2.06, 2.1]}, "guest_Voronoi_volume_A3": 8.6, "largest_move_of_the_host_A": 0.24, "guest_Bader_charge_e": 0.28, "segregation_energy_eV": -0.31}}, {"form": "interstitial, 2.2 Å from the plane", "such_places_per_nm2": 4.0, "r²SCAN": {"nearest_site_of_the_clean_cell_A": 1.87, "guest_to_neighbours_A": {"Rh": [2.02, 2.02, 2.02, 2.04, 2.04, 2.04]}, "guest_Voronoi_volume_A3": 8.4, "largest_move_of_the_host_A": 0.17, "guest_Bader_charge_e": 0.32, "segregation_energy_eV": -0.3}}, {"form": "interstitial, 4.3 Å from the plane", "such_places_per_nm2": 11.99, "r²SCAN": {"nearest_site_of_the_clean_cell_A": 1.87, "guest_to_neighbours_A": {"Rh": [2.02, 2.02, 2.03, 2.03, 2.04, 2.05]}, "guest_Voronoi_volume_A3": 8.4, "largest_move_of_the_host_A": 0.16, "guest_Bader_charge_e": 0.31, "segregation_energy_eV": -0.06}}, {"form": "interstitial, 0.2 Å from the plane, towards the SiC", "such_places_per_nm2": 4.0, "r²SCAN": {"nearest_site_of_the_clean_cell_A": 1.6, "guest_to_neighbours_A": {"C": [1.57], "Rh": [2.06, 2.06, 2.06], "Si": [2.13, 2.13, 2.13]}, "guest_Voronoi_volume_A3": 8.3, "largest_move_of_the_host_A": 0.17, "guest_Bader_charge_e": 0.58, "segregation_energy_eV": -0.01}}, {"form": "interstitial, 0.2 Å from the plane, towards the SiC", "such_places_per_nm2": 4.0, "r²SCAN": {"nearest_site_of_the_clean_cell_A": 1.57, "guest_to_neighbours_A": {"C": [1.56], "Rh": [2.06, 2.06, 2.06], "Si": [2.12, 2.12, 2.13]}, "guest_Voronoi_volume_A3": 8.2, "largest_move_of_the_host_A": 0.17, "guest_Bader_charge_e": 0.57, "segregation_energy_eV": 0.03}}, {"form": "interstitial, 2.2 Å from the plane", "such_places_per_nm2": 4.0, "r²SCAN": {"nearest_site_of_the_clean_cell_A": 1.26, "guest_to_neighbours_A": {"Rh": [1.87, 1.99, 1.99, 2.0]}, "guest_Voronoi_volume_A3": 10.1, "largest_move_of_the_host_A": 0.61, "guest_Bader_charge_e": 0.62, "segregation_energy_eV": 0.42}}], "lowest_form": {"segregation_energy_eV": {"r²SCAN": -0.31, "PBEsol": -0.27, "RPBE": -0.29}, "agreement": "The methods agree on the sign. In r²SCAN, PBEsol and RPBE the interface binds the guest. They span 0.04 eV, or 13% of the largest."}, "cohesion": {"method": "The cell is parted between its two materials by 13 Å of vacuum, with a dipole correction, and relaxed. The change in the work of separation is the guest's energy on the faces less that in its lowest form at the interface (Rice and Wang's measure), so a positive one strengthens it and a negative one embrittles it. This is ideal brittle parting, with no plasticity, and it matters only as far as the guest gathers there. r²SCAN relaxed 4 of the potential's forms on the faces. The two materials stay joined at the cell's second interface.", "lab_check": "This sort missed its lab check, of the sign of a guest's effect on adhesion. With the guest in the lowest form that counted on either face, r²SCAN (in some cases r²SCAN+rVV10) had the right sign in 12 of 13 cases where it lowers a measured adhesion, and in 6 of 11 where it raises one (3 of 11 before we found values on oxides' faces unsound, and stopped counting them). With the guest kept on the wire's face those were 9 of 13 and 9 of 11. Most of the measurements are loose, and a bare face can be far more reactive than a real one.", "doubts": ["Some of these results are doubtful; see the notes after them."], "with_the_guest_on_the_face_of_the_wire": {"form": "added, 0.9 Å beneath the outermost plane of the face of Rh", "r²SCAN": {"guest_to_neighbours_A": {"Rh": [2.01, 2.01, 2.01, 2.07, 2.07, 2.08]}, "guest_Voronoi_volume_A3": 8.5, "largest_move_of_the_host_A": 0.26, "guest_Bader_charge_e": 0.33, "change_in_work_function_eV": -0.01, "segregation_energy_eV": -0.32}, "change_in_work_of_separation_eV_per_guest": {"r²SCAN": -0.02, "PBEsol": -0.04, "RPBE": 0.04}, "at_this_coverage": {"r²SCAN": {"J_m2": 0.0, "percent_of_the_clean_work": -0.1}}, "agreement": "In r²SCAN, PBEsol and RPBE the value is within 0.05 eV of zero."}, "with_the_guest_on_the_face_of_the_other_material": {"form": "added, 1.0 Å beyond the outermost plane of the face of SiC", "r²SCAN": {"guest_to_neighbours_A": {"C": [1.8], "Si": [1.99, 1.99, 1.99]}, "largest_move_of_the_host_A": 0.23, "guest_Bader_charge_e": -1.15, "change_in_work_function_eV": 0.07, "segregation_energy_eV": -0.36}, "change_in_work_of_separation_eV_per_guest": {"r²SCAN": -0.06, "PBEsol": -0.42, "RPBE": -0.1}, "at_this_coverage": {"r²SCAN": {"J_m2": -0.01, "percent_of_the_clean_work": -0.3}}, "agreement": "The methods agree on the sign. In r²SCAN, PBEsol and RPBE it lowers the work of this parting, which may not be the easiest. They span 0.36 eV, or 86% of the largest."}, "notes_on_the_results": {"doubts": ["A form on the faces that relaxed about 0.2 eV lower isn't counted, since in it the guest has sunk into the other material, or displaced one of its atoms.", "In r²SCAN, PBEsol and RPBE, on the faces, the cell without the guest is magnetic, and the guest can change its moments.", "The clean Rh parts more easily within itself, so this isn't where the joint would break, and its own atoms may also gain by staying on the other face."]}}, "structure": {"about": "The lowest form at the interface, relaxed in r²SCAN, in Å, from the guest outwards. The interface is normal to z.", "cell": [[8.062, 4.654, 0.0], [-8.062, 4.654, 0.0], [0.0, 0.0, 25.422]], "atoms": "B 0.00 0.00 0.00; Rh 1.33 -0.85 -1.24; Rh -0.10 -1.64 1.16; Rh -0.09 1.62 -1.22; Rh -1.56 0.81 1.07; Rh 1.27 0.78 1.43; Rh -1.50 -0.84 -1.22; Rh 2.58 1.52 -1.14; Rh 2.61 -1.60 1.04; Rh -0.10 3.09 1.03; Rh -0.11 -3.17 -1.18; Rh -0.10 -0.02 -3.39; Rh -2.81 -1.60 1.04; Rh -2.83 1.53 -1.18; Si 0.37 -0.87 3.31; Si 0.35 2.35 3.26; Si -2.25 0.74 3.30; C 1.29 0.74 3.82; Rh 3.91 0.75 1.02; Rh 2.58 3.10 1.03; Rh 3.94 -0.79 -1.19; Rh 1.21 -3.91 1.02; Rh 1.25 3.85 -1.19; Rh 2.59 -3.15 -1.16; Rh 2.59 -0.02 -3.38; Rh 1.26 2.29 -3.37; C -1.41 -0.81 3.97; Rh 1.24 -2.37 -3.36; Rh -1.46 2.30 -3.36; Rh -1.43 -2.36 -3.36; Rh -4.15 0.75 1.12; Rh -2.79 -0.03 -3.37; Rh -4.15 -0.79 -1.16; Si 3.15 0.74 3.28; Si -2.32 -2.31 3.25; C -1.40 2.29 3.96; C 1.29 -2.37 3.97; Si 3.05 -2.32 3.25; Si 0.44 -3.91 3.25; Rh 5.27 -1.55 1.02; Rh 5.29 1.52 -1.15; C -4.10 0.74 3.81; Rh 3.94 2.30 -3.34; C 1.28 3.85 3.95; C 3.98 -0.82 3.95; Rh 3.93 -2.35 -3.37; Rh 1.25 0.75 -5.55; Rh -0.09 -1.59 -5.56; Rh -1.44 0.75 -5.55; Si 1.28 0.74 5.77; Si -5.01 -0.86 3.25; Si -1.41 -0.81 5.83; C 3.98 2.30 3.95; Rh 5.28 -0.02 -3.36; Rh 2.59 -1.58 -5.55; Rh -0.09 3.08 -5.55; Rh -2.78 -1.58 -5.55; Si -1.41 2.29 5.82; Si 1.28 -2.37 5.83; Rh -5.47 -0.02 -3.36; C -0.50 0.74 6.42; Si 5.74 -0.86 3.25; Rh 6.60 0.75 1.13; Rh 6.59 -0.79 -1.16; C 2.17 -0.80 6.41; Rh 3.94 0.75 -5.55; Rh 2.60 3.07 -5.55; C -0.52 -2.38 6.42; Rh 1.25 -3.91 -5.55; Rh -4.12 0.74 -5.55; Si 1.28 3.84 5.81; Si 3.97 -0.81 5.82; Si -4.10 0.74 5.77; C 2.17 2.28 6.41; C -3.21 -0.80 6.42; Si 3.97 2.29 5.82; C -0.52 3.85 6.42; C -3.21 2.28 6.42; C 6.66 0.74 3.80; Rh 5.28 -1.58 -5.55; Rh -1.43 -0.81 -7.72; Rh 1.26 -0.81 -7.75; Rh -0.09 1.52 -7.75; C 4.87 0.74 6.41; Rh 2.60 1.52 -7.75; Si -0.51 0.74 8.31; Rh -0.09 -3.13 -7.75; Rh -2.77 1.52 -7.75; Si 2.17 -0.80 8.31; Rh 7.96 -0.04 -3.36; Si -0.52 -2.37 8.31; Rh 6.62 0.74 -5.55; Rh 3.94 -0.81 -7.72; Rh 1.26 3.84 -7.72; C -5.88 0.74 6.42; Rh 2.60 -3.13 -7.75; Rh -4.12 -0.81 -7.75; Si 6.65 0.74 5.76; Si 2.17 2.28 8.31; Si -3.21 -0.80 8.31; C 0.37 -0.82 8.92; Si -0.52 3.85 8.31; Si -3.21 2.28 8.31; C 0.37 2.31 8.92; C -2.30 0.74 8.92; C 3.08 0.74 8.92; Rh 5.29 1.52 -7.75; C -2.32 -2.35 8.92; Si 4.87 0.74 8.30; C 3.06 -2.35 8.92; C 0.39 -3.92 8.92; Rh -0.09 -0.04 -9.91; Si -5.88 0.74 8.31; Rh 6.63 -0.81 -7.75; Rh 2.62 -0.04 -9.91; Rh 1.26 2.31 -9.91; C -5.01 -0.82 8.92; Rh -2.76 -0.04 -9.91; Rh -1.43 -2.35 -9.91; Rh 1.26 -2.36 -9.97; Rh -1.43 2.29 -9.97; C 5.74 -0.82 8.92; Si 0.37 -0.81 10.82; Rh 3.94 -2.35 -9.91; Rh 3.95 2.30 -9.97; Si 0.38 2.29 10.82; Si -2.32 0.74 10.82; Rh 5.28 -0.04 -9.91; Si 3.05 0.74 10.82; Si -2.31 -2.37 10.82; Rh -5.47 -0.04 -9.91; C 1.27 0.74 11.31; Si 3.06 -2.37 10.82; Si 0.37 -3.92 10.82; C -1.42 -0.81 11.46; C 1.27 -2.36 11.44; C -1.42 2.29 11.44; Si -5.00 -0.81 10.82; C -4.11 0.74 11.31; Rh 1.27 0.74 -12.05; C 3.95 -0.81 11.46; C 1.27 3.84 11.46; Rh -0.06 -1.58 -12.12; Rh -1.43 0.75 -12.12; Si 5.75 -0.81 10.82; C 3.95 2.29 11.44; Rh -0.08 3.05 -12.12; Rh 2.61 -1.60 -12.12; Rh -2.77 -1.60 -12.12; Rh 7.99 -0.04 -9.91; Rh -4.11 0.74 -12.05; Rh 3.94 0.75 -12.12; Rh 2.63 3.07 -12.12; Rh 1.26 -3.90 -12.12; C 6.64 0.74 11.31; Rh 5.31 -1.59 -12.12; Rh 6.64 0.74 -12.05"}, "run_times": ["relaxations with the learned potential PET-MAD, which propose the guest's sites, 3 runs (108 to 156 atoms): 91 to 399 s each on 16 vCPUs (AMD EPYC).", "r²SCAN relaxation, 13 runs (108 to 157 atoms): 100 to 565 s each on 8 vCPUs (AMD EPYC, Intel Xeon).", "r²SCAN single point, with a search for lower electronic states, in the DFT code, 5 runs (108 to 157 atoms): 33 to 193 s each on one H200.", "r²SCAN single point, with a search for lower electronic states, in the DFT code (109 atoms): 34 s on one H100.", "PBEsol stresses of the perfect crystal, for its lattice, in the DFT code (1 atoms): 6 s on 16 vCPUs (AMD EPYC).", "PBEsol single point, with a search for lower electronic states, in the DFT code (109 atoms): 246 s on 16 vCPUs (AMD EPYC).", "PBEsol single point, with a search for lower electronic states, in the DFT code, 6 runs (108 to 157 atoms): 22 to 62 s each on one H200.", "RPBE stresses of the perfect crystal, for its lattice, in the DFT code (1 atoms): 5 s on 16 vCPUs (AMD EPYC).", "RPBE single point, with a search for lower electronic states, in the DFT code (109 atoms): 263 s on 16 vCPUs (AMD EPYC).", "RPBE single point, with a search for lower electronic states, in the DFT code, 6 runs (108 to 157 atoms): 19 to 65 s each on one H200.", "r²SCAN single point, with a search for lower electronic states, in the DFT code, 7 runs (156 to 157 atoms): 897 to 1,185 s each on 16 vCPUs (AMD EPYC).", "r²SCAN relaxation, 6 runs (156 to 157 atoms): 25 to 52 s each on one H200."]}